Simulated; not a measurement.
{"series": "Knocking atoms off bare Al(110), then modified (added Cl: 6 in the cell, or 6.7 per nm²), along the normal", "what_changes": "the kicked atoms", "about": "These values are gathered from the members' own records, and the series may have further members that aren't given here. A pair of members is compared in the methods that have both. The methods disagree on it if two put it in opposite orders, each by more than any stated margin, and it's otherwise too close to tell if one is within that margin. Signs are counted likewise. A percentage is null where the mean size is within the margin. Agreement between methods doesn't show that they're right.", "quantities": [{"quantity": "the least kick that takes it off, in eV", "methods_and_checks": ["Molecular dynamics in r²SCAN in VASP, on few k-points, with each threshold found to within 3%. Where surfaces are compared, each has one site, chosen for its few bonds to the host, and beside a foreign atom if any is. It needn't be the easiest site. A group's atoms all get the same velocity, and the threshold for a recoil of just one of them could be quite different. A sample was searched again in other functionals. Three thresholds in r²SCAN were checked against electron-beam damage. A threshold's largest part is the energy to free an atom, which was checked by 24 elements' cohesive energies, without zero-point or spin–orbit terms. In r²SCAN those are a mean of 0.36 eV (6%) off, and the differences between elements 0.51 eV (25%), of which 94% have the right sign. The three thresholds meet the marks that were set beforehand, but those differences miss theirs, of 20%, so a comparison between elemental solids is rough."], "members": [{"member": "Al from atom 59, with 9 bonds to Al and Cl", "note": "AlCl₂ leaves.", "r²SCAN": 8.01}, {"member": "Cl from atom 65, with 1 bond to Al", "note": "Its own record lists doubts.", "r²SCAN": 4.79}]}, {"quantity": "the frozen removal energy, in eV", "methods_and_checks": ["In VASP, on few k-points. The energy to take the kicked atoms far away with every atom frozen, theirs and the slab's, as single points on the r²SCAN structure. The slab and the free atoms are each neutral, and each the lowest that a few starting spins led to. The other methods start from r²SCAN's electronic states, and only rVV10 has long-range dispersion. Nothing relaxes, so it's more than a desorption energy. It can't be measured."], "members": [{"member": "Al from atom 59, with 9 bonds to Al and Cl", "r²SCAN": 4.22, "r²SCAN+rVV10": 4.41, "PBEsol": 4.56, "RPBE": 3.59}, {"member": "Cl from atom 65, with 1 bond to Al", "note": "Its own record lists doubts.", "r²SCAN": 3.71, "r²SCAN+rVV10": 3.83, "PBEsol": 3.85, "RPBE": 3.38}], "agreement": {"margin": 0.1, "all methods": {"on_each_member's_sign": {"agree": 2, "disagree": 0}, "on_each_pair's_order": {"agree": 1, "disagree": 0}}, "r²SCAN+rVV10 against r²SCAN": {"on_each_member's_sign": {"agree": 2, "disagree": 0}, "on_each_pair's_order": {"agree": 1, "disagree": 0}, "mean_difference": 0.155, "mean_absolute_difference_as_percent_of_the_mean_size": 3.9, "mean_absolute_difference_in_changes_between_members_as_percent_of_their_mean_size": 13.7}, "PBEsol against r²SCAN": {"on_each_member's_sign": {"agree": 2, "disagree": 0}, "on_each_pair's_order": {"agree": 1, "disagree": 0}, "mean_difference": 0.24, "mean_absolute_difference_as_percent_of_the_mean_size": 6.1, "mean_absolute_difference_in_changes_between_members_as_percent_of_their_mean_size": 39.2}, "RPBE against r²SCAN": {"on_each_member's_sign": {"agree": 2, "disagree": 0}, "on_each_pair's_order": {"agree": 1, "disagree": 0}, "mean_difference": -0.48, "mean_absolute_difference_as_percent_of_the_mean_size": 12.1, "mean_absolute_difference_in_changes_between_members_as_percent_of_their_mean_size": 58.8}}}]}